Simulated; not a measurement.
{"title": "A matched pair for the selective deposition of HfO₂: HfCp₂Cl₂, with Hacac as the inhibitor, on Cu(111) and on SiO₂", "precursor": "HfCp₂Cl₂ [dichlorobis(cyclopentadienyl)hafnium]", "inhibitor": "Hacac [acetylacetone (enol)]", "co-reactant": "H₂O [water]", "series": ["Selective deposition: each precursor, after Hacac [acetylacetone (enol)], on two surfaces. The first is bare Cu(111), and the second is amorphous SiO₂ with 4.1 OH per nm²", "Selective deposition: HfCp₂Cl₂ [dichlorobis(cyclopentadienyl)hafnium], after each inhibitor, on two surfaces. The first is bare Cu(111), and the second is amorphous SiO₂ with 4.1 OH per nm²"], "method": "Plane-wave PAW DFT, on periodic slabs. Learned potentials quenched any glass and proposed the poses and paths, and r²SCAN+rVV10 refined the lowest, so it gives the structures, bond lengths and charges. The other functionals' energies are single points on those structures, with hybrids only where the slab has a gap. A lower pose or path may exist, and only a few sorts of first reaction were searched. On a layer those were up to three sorts at what is left of the surface, and one attack on the inhibitor.", "known_errors": "Such calculations failed our test of whether they predict a measured selectivity. A kinetic rule, which we fixed beforehand, turned their energies into a call of growth on one surface, on the other, or with no selectivity. It was right for 22 of 50 published cases (44%), where always saying “no selectivity” is right for 25. Of the 25 selective cases it got 6 and had 3 backwards, and it called 9 of the other 25 selective. Where all the functionals agreed it was right for 19 of 38. On 24 further cases it got 11, as does that same guess. This tests the slabs, the energies and that rule together, and says nothing of any one energy's accuracy. The simpler comparisons of rates that are given here weren't tested themselves, and neither they nor the methods' agreement should be read as a forecast of whether or where a film grows. Each surface is one small, ideal patch, which is taken to stay as it is. A rate is that of the most reactive site that was found, however scarce, so a face with few such sites can seem as reactive as one with many. Steps, grain boundaries, dirt, later reactions, the precursor's decomposition in the gas and the growth of nuclei are left out, so a ratio of first steps' rates isn't a film's selectivity. This method's transition states missed our check against measurements: r²SCAN+rVV10 put 18 of 19, mostly of small molecules on silicon and metals, lower against the gas than experiments do, and was off by 0.38 eV on average (76% of their mean size, or 3.7 decades in a rate at 250 °C), and rev-vdW-DF2 by 0.30 eV (59%). A second check judged r²SCAN+rVV10's mean errors by pass marks that we fixed beforehand. Its measurements are mostly of small molecules, and its desorptions mostly of weakly bound ones, near 200 K. The 55 free-energy barriers to desorption from metals were 22% off, mostly too high, which passes, but is no better than guessing one value for all (rev-vdW-DF2 was 30% off, mostly too low, and misses). Without Au and Ag r²SCAN+rVV10's error is 32%, which would miss. The 31 on bare oxides and graphite were 18% off, which passes (rev-vdW-DF2 was 29% off, and misses). The 20 prefactors of desorption were 1.5 decades off, mostly too high, which only just passes, but is no better than guessing one value for all. The 16 free-energy barriers to a first reaction on metals were 26% off, mostly too low, which misses (rev-vdW-DF2 was 26% off, mostly too low, and misses). The 14 free-energy barriers to a layer's decomposition on metals were 51% off, mostly too high, which misses, and is no better than guessing one value for all (rev-vdW-DF2 was 50% off, and misses). The worst was four times too high, in a perfect layer that left its fragments no free site, and 3 more layers gave no value. The 10 chances that a precursor reacts at a collision were 4.2 decades off, too high in 8, which misses, and is no better than guessing one value for all (rev-vdW-DF2 was 4.0 decades off, too high in 8, and misses). About half of those references are our estimates from the dose that saturates a face, whereas the calculation is for its best site. The 12 chances that H₂ or CH₄ reacts at a collision with a metal were 1.6 decades off, too high in 12, which passes (rev-vdW-DF2 was 1.0 decades off, too high in 10, and passes). The 43 full layers' densities were 27% off, which misses. On metals the outcome was right for 42 of 43 molecules that react on heating, and 18 of 27 that leave whole, which misses. Another 5 of its slowest cases hadn't ended. No rate was checked for a precursor of Mo, Ru or Hf, on a native oxide, or for any precursor on a layer. The SiO₂ slab isn't in its lowest form. The values here count from the slab as it was prepared, unless they say otherwise.", "definitions": "Energies are electronic ones, in eV, with no zero-point term. A binding energy, a top and a reaction energy count from the surface and the molecule apart, and are negative where they lie lower. A reaction's top is its highest saddle, or what stands in for one, and its products may lie higher still. Its barrier is that top above the whole molecule's bound state, as it's given. No barrier was searched between that state and the gas or a path's start, so the desorption barrier is taken as the binding's size. A reaction's values are those of the site where its path was followed, and its product may lie lower at another. A table of the fastest reaction's rates takes each method's own fastest at each temperature. But on a layer each reaction's way in from the gas was followed too, and gives the top where it's the harder step. A layer's loss counts from the intact layer, with any co-reactant apart. It's that of one of the better-held molecules, so a weaker one may go sooner, and the last ones later. A method that has no value for it is given r²SCAN+rVV10's in the fates. Those and the uptakes are a freshly dosed layer's, before any co-reactant. A star marks what is bound to the surface, and ·H a molecule or ligand that has taken up a hydrogen.", "rates": {"about": "Rates are by transition-state theory, from each named method's energies on r²SCAN+rVV10's structures, with a value for each temperature. The spread is the range of the methods' logarithms. rev-vdW-DF2 and optB88-vdW are close kin, so their agreement shows little. Gases are ideal, with their translation, rigid rotation, symmetry number and spin. Calculated vibrations are r²SCAN+rVV10's harmonic ones, of the whole molecule and of the surface's light atoms that it engages. A small imaginary one counts as real, and any under 50 cm⁻¹ is raised to that. Estimated vibrations come from a rule of ours, which turns a gas's rigid motions into soft vibrations and is fitted to calculated ones, so their prefactors are only typical ones. On 919 calculated states, most of them outside that fit, it misses the free energy's thermal part by 12% on average (about 13-fold in a rate at 280 °C), and by far more with bulky ligands, so it's shifted to match a like calculated state where there is one. For a bulky precursor that is bonded or reacting on an insulator's layer, that shift instead comes from fits of ours to how tightly its structure is held, made on about 4,000 calculated states. With each face left out in turn, they miss those states' thermal part by 5% on average (about threefold in a rate at 250 °C). They're less sure in the most crowded states, and at a top that is no saddle. On a conductor's layer the same fits are used, and are less sure, since they were made on insulators. They're corrected there by half of their mean miss on the clean face, for that precursor or else for others. Every site is taken to cover 0.2 nm², to match the calculated one, to ignore its neighbours and to trap each molecule that strikes it while it's empty. Desorption follows from that by detailed balance. “At once” marks a constant over kT/h, about 10¹³ s⁻¹, where this theory fails and no spread is given. A reaction's rate is how fast an unreacted site is converted for good, if that were its only reaction. A product can fall back until its by-product leaves, or until a further step uses it up, which is assumed to take a second. Only the time that a site spends unreacted is counted, so a rate can exceed that step's. A layer's group that leaves as a molecule counts as lost only once it's in the gas. An H atom that splits off an arriving molecule on a metal is assumed not to return. The rate includes the wait for a molecule, so it can't exceed the collisions, and methods that all reach that limit may still differ on the barrier. Tunnelling, other conformers and a weakly bound molecule's free gliding are left out, so the spread isn't the whole error. These are single steps on an ideal face, and not rates of growth.", "celsius": [150, 250, 350], "pressures_Pa": {"precursor": 10, "inhibitor": 100, "co-reactant": 100}}, "surfaces": {"Cu(111)": {"is": "bare Cu(111)", "work_function_eV": {"r²SCAN+rVV10": 4.93}}, "SiO₂": {"is": "amorphous SiO₂ with 4.1 OH per nm²", "note": "This is one patch of 1.5 nm² of one glass, whose sites differ from each other and from other patches'. It has strained small rings, and hollows about 5 Å deep.", "its_form_here": "These are the values of another form of the surface, 0.02 eV below the prepared one in r²SCAN+rVV10, to which it relaxed once a molecule was taken off.", "slab's_band_edges_from_the_vacuum_eV": {"r²SCAN+rVV10": {"highest_filled": -7.93, "lowest_empty": -1.73}, "HSE06-D3(BJ)": {"highest_filled": -8.87, "lowest_empty": -1.55}}}}, "precursor_on_the_clean_surfaces": {"Cu(111)": {"cell": "0.88 nm², 64 atoms before the gas, 4×4 k-points and 510 eV", "whole_molecule": {"held_by": "1 bond between its Cl and the face's Cu", "shortest_distances_Å": {"its Cl to the face's Cu": 2.51}, "bader_charge_of_the_bound_molecule_e": -0.02, "binding_energy_eV": {"r²SCAN+rVV10": -1.0, "rev-vdW-DF2": -0.75, "optB88-vdW": -0.94, "spread": "0.25 eV (25%)"}, "vibrations": "calculated", "desorption": {"log10_prefactor_per_second_at_250_C": 17.2, "log10_rate_constant_per_second": {"r²SCAN+rVV10": [6.4, 8.5, 9.9], "rev-vdW-DF2": [9.3, 10.9, 11.9], "optB88-vdW": [7.2, 9.1, 10.4], "spread": [2.9, 2.0]}}}, "fastest_reaction_by_r²SCAN+rVV10_at_250_C": {"equation": "HfCp₂Cl₂ → C₁₀H₉Cl₂Hf* + H*, by C–H scission", "doubts": ["Some of these results are doubtful; see the notes after them."], "sort": "scission of one of its C–H bonds", "lengths_at_its_top_Å": {"C–H, parting": 1.64}, "bader_charge_of_the_gas's_atoms_at_its_end_e": -0.86, "barrier_eV": {"r²SCAN+rVV10": 1.09, "rev-vdW-DF2": 1.4, "optB88-vdW": 1.6, "spread": "0.51 eV (47%)"}, "top_eV": {"r²SCAN+rVV10": 0.1, "rev-vdW-DF2": 0.65, "optB88-vdW": 0.67, "spread": "0.57 eV (570%)"}, "reaction_energy_eV": {"r²SCAN+rVV10": -0.9, "rev-vdW-DF2": -0.19, "optB88-vdW": -0.17, "spread": "0.73 eV (81%)"}, "vibrations": "calculated", "log10_prefactor_per_second_at_250_C": 12.1, "notes_on_the_results": {"doubts": ["By r²SCAN+rVV10 at 250 °C its H could return within a second, so its rate holds only if that H is carried off."]}}, "log10_rate_of_the_fastest_reaction_per_site_per_second": {"r²SCAN+rVV10": [1.0, -1.3, -1.3], "rev-vdW-DF2": [-6.1, -6.7, -5.8], "optB88-vdW": [-5.1, -6.6, -5.9], "spread": [7.1, 5.4, 4.6]}, "other_reactions": [{"equation": "HfCp₂Cl₂ → Hf(C₅H₅)₂Cl* + Cl*", "r²SCAN+rVV10": {"top_eV": -0.71, "reaction_energy_eV": -0.88}, "notes_on_the_results": {"doubts": ["At 250 °C its product mostly falls back."]}}, {"equation": "HfCp₂Cl₂ → Hf(C₅H₅)Cl₂* + C₅H₅*", "doubts": ["Some of these results are doubtful; see the notes after them."], "r²SCAN+rVV10": {"top_eV": -0.19, "reaction_energy_eV": -1.23}, "notes_on_the_results": {"doubts": ["At 250 °C its product mostly falls back.", "A stretch of its way has no located saddle, and a higher one may lie there.", "One of its bonds parts where no saddle was located, so its saddle is that of another stage.", "On its path the molecule comes near its periodic image, so the values include that contact."]}}]}, "SiO₂": {"cell": "1.45 nm², 101 atoms before the gas, 1×1 k-points and 540 eV", "whole_molecule": {"held_by": "1 hydrogen bond between its Cl and the face's H", "shortest_distances_Å": {"its Cl to the face's H": 2.09}, "bader_charge_of_the_bound_molecule_e": 0.07, "binding_energy_eV": {"r²SCAN+rVV10": -1.31, "rev-vdW-DF2": -1.22, "optB88-vdW": -1.56, "HSE06-D3(BJ)": -1.51, "ωB97M-V": -1.39, "spread": "0.34 eV (26%)"}, "vibrations": "calculated", "desorption": {"log10_prefactor_per_second_at_250_C": 18.4, "log10_rate_constant_per_second": {"r²SCAN+rVV10": [4.0, 6.7, 8.6], "rev-vdW-DF2": [5.1, 7.6, 9.3], "optB88-vdW": [1.0, 4.3, 6.6], "HSE06-D3(BJ)": [1.6, 4.8, 7.0], "ωB97M-V": [3.0, 6.0, 7.9], "spread": [4.1, 3.3, 2.7]}}}, "fastest_reaction_by_r²SCAN+rVV10_at_250_C": {"equation": "O–H* + HfCp₂Cl₂ → O–Hf(C₅H₅)₂Cl* + HCl", "sort": "exchange of its Cl with the face's O–H", "lengths_at_its_top_Å": {"O–H, parting": 1.08, "H–Cl, forming": 1.72, "Hf–O, forming": 2.19}, "barrier_eV": {"r²SCAN+rVV10": 0.87, "rev-vdW-DF2": 0.93, "optB88-vdW": 1.03, "HSE06-D3(BJ)": 1.04, "ωB97M-V": 0.96, "spread": "0.17 eV (20%)"}, "top_eV": {"r²SCAN+rVV10": -0.45, "rev-vdW-DF2": -0.29, "optB88-vdW": -0.53, "HSE06-D3(BJ)": -0.47, "ωB97M-V": -0.43, "spread": "0.24 eV (53%)"}, "reaction_energy_with_the_by_product_in_the_gas_eV": {"r²SCAN+rVV10": -0.23, "rev-vdW-DF2": -0.16, "optB88-vdW": -0.34, "HSE06-D3(BJ)": -0.26, "ωB97M-V": -0.26, "spread": "0.18 eV (78%)"}, "desorption_barrier_of_the_by_product_eV": {"r²SCAN+rVV10": 0.3, "rev-vdW-DF2": 0.26, "optB88-vdW": 0.33, "HSE06-D3(BJ)": 0.27, "ωB97M-V": 0.26, "spread": "0.07 eV (23%)"}, "vibrations": "calculated", "log10_prefactor_per_second_at_250_C": 11.3, "notes_on_the_results": {"doubts": ["A path with a saddle 0.41 eV lower was passed over, for its poorer product or its other stages."]}}, "log10_rate_of_the_fastest_reaction_per_site_per_second": {"r²SCAN+rVV10": [1.7, 1.1, 0.4], "rev-vdW-DF2": [0.2, -0.4, -0.9], "optB88-vdW": [0.0, 1.7, 1.1], "HSE06-D3(BJ)": [-0.2, 1.2, 0.5], "ωB97M-V": [0.8, 0.9, 0.3], "spread": [1.9, 2.1, 2.0]}, "other_reactions": [{"equation": "O–H* + HfCp₂Cl₂ → O–Hf(C₅H₅)Cl₂* + CpH", "r²SCAN+rVV10": {"top_eV": 0.07, "reaction_energy_with_the_by_product_in_the_gas_eV": -0.76}, "notes_on_the_results": {"doubts": ["A neighbouring proton served, and at the path's end its group hasn't got the reacting group's own in return."]}}]}}, "inhibitor_on_the_clean_surfaces": {"Cu(111)": {"cell": "0.88 nm², 64 atoms before the gas, 4×4 k-points and 540 eV", "whole_molecule": {"held_by": "no bond or hydrogen bond, going by distances", "shortest_distances_Å": {"its O to the face's Cu": 2.33}, "bader_charge_of_the_bound_molecule_e": -0.06, "binding_energy_eV": {"r²SCAN+rVV10": -0.81, "rev-vdW-DF2": -0.54, "optB88-vdW": -0.69, "spread": "0.27 eV (33%)"}, "vibrations": "calculated", "desorption": {"log10_prefactor_per_second_at_250_C": 16.5, "log10_rate_constant_per_second": {"r²SCAN+rVV10": [7.9, 9.5, 10.6], "rev-vdW-DF2": [11.1, 12.2, 12.8], "optB88-vdW": [9.3, 10.7, 11.6], "spread": [3.2, 2.7, 2.2]}}}, "fastest_reaction_by_r²SCAN+rVV10_at_250_C": {"equation": "Hacac → acac* + H*, by O–H scission", "doubts": ["Some of these results are doubtful; see the notes after them."], "sort": "scission of its O–H bond", "lengths_at_its_top_Å": {"O–H, parting": 1.39}, "bader_charge_of_the_gas's_atoms_at_its_end_e": -1.04, "barrier_eV": {"r²SCAN+rVV10": 1.0, "rev-vdW-DF2": 1.08, "optB88-vdW": 1.11, "spread": "0.11 eV (11%)"}, "top_eV": {"r²SCAN+rVV10": 0.19, "rev-vdW-DF2": 0.54, "optB88-vdW": 0.42, "spread": "0.35 eV (184%)"}, "vibrations": "calculated", "log10_prefactor_per_second_at_250_C": 12.7, "notes_on_the_results": {"doubts": ["By r²SCAN+rVV10 at 250 °C its H could return within a second, so its rate holds only if that H is carried off.", "Its reaction energy is that of a lower form of the product, to which no way was calculated."]}}, "log10_rate_of_the_fastest_reaction_per_site_per_second": {"r²SCAN+rVV10": [0.5, 0.6, 0.8], "rev-vdW-DF2": [-3.7, -2.8, -2.1], "optB88-vdW": [-2.2, -1.6, -1.1], "spread": [4.2, 3.4, 2.9]}, "other_reactions": [{"equation": "Hacac → C₅H₇O₂* + H*, by C–H scission", "r²SCAN+rVV10": {"top_eV": 0.07}}]}, "SiO₂": {"cell": "1.45 nm², 101 atoms before the gas, 1×1 k-points and 540 eV", "whole_molecule": {"held_by": "1 hydrogen bond between its O and the face's H", "shortest_distances_Å": {"its O to the face's H": 1.67}, "bader_charge_of_the_bound_molecule_e": 0.05, "binding_energy_eV": {"r²SCAN+rVV10": -1.15, "rev-vdW-DF2": -1.07, "optB88-vdW": -1.32, "HSE06-D3(BJ)": -1.18, "ωB97M-V": -1.15, "spread": "0.25 eV (22%)"}, "vibrations": "calculated", "desorption": {"log10_prefactor_per_second_at_250_C": 18.1, "log10_rate_constant_per_second": {"r²SCAN+rVV10": [5.5, 7.9, 9.5], "rev-vdW-DF2": [6.5, 8.7, 10.2], "optB88-vdW": [3.5, 6.3, 8.2], "HSE06-D3(BJ)": [5.1, 7.6, 9.3], "ωB97M-V": [5.5, 7.9, 9.6], "spread": [3.0, 2.0]}}}, "fastest_reaction_by_r²SCAN+rVV10_at_250_C": {"equation": "OH* + Hacac → acac* + H₂O", "doubts": ["Some of these results are doubtful; see the notes after them."], "sort": "condensation of its O–H with the face's O–H group", "lengths_at_its_top_Å": {"O–H, parting": 1.37, "Si–O, parting": 1.82, "H–O, forming": 1.07, "Si–O, forming": 1.77}, "barrier_eV": {"r²SCAN+rVV10": 1.35, "rev-vdW-DF2": 1.36, "optB88-vdW": 1.5, "HSE06-D3(BJ)": 1.45, "ωB97M-V": 1.43, "spread": "0.15 eV (11%)"}, "top_eV": {"r²SCAN+rVV10": 0.2, "rev-vdW-DF2": 0.3, "optB88-vdW": 0.18, "HSE06-D3(BJ)": 0.27, "ωB97M-V": 0.28, "spread": "0.12 eV (60%)"}, "desorption_barrier_of_the_by_product_eV": {"r²SCAN+rVV10": 0.53, "rev-vdW-DF2": 0.36, "optB88-vdW": 0.45, "HSE06-D3(BJ)": 0.33, "ωB97M-V": 0.49, "spread": "0.20 eV (38%)"}, "vibrations": "calculated", "log10_prefactor_per_second_at_250_C": 11.8, "notes_on_the_results": {"doubts": ["A stretch of its way has no located saddle, and a higher one may lie there."]}}, "log10_rate_of_the_fastest_reaction_per_site_per_second": {"r²SCAN+rVV10": [-4.3, -3.6, -3.2], "rev-vdW-DF2": [-5.4, -4.6, -4.0], "optB88-vdW": [-4.3, -3.5, -3.0], "HSE06-D3(BJ)": [-4.3, -4.2, -3.7], "ωB97M-V": [-4.2, -4.0, -3.8], "spread": [1.2, 1.1, 1.0]}, "other_reactions": [{"equation": "Hacac → acac* + H*, by O–H scission, opening one of the face's Si–O bonds", "r²SCAN+rVV10": {"top_eV": 0.27}, "notes_on_the_results": {"doubts": ["At 250 °C its product mostly falls back."]}}]}}, "inhibitor_layers": {"Cu(111)": {"form": "a layer of C₅H₇O₂ from Hacac, held by O–Cu bonds (Hacac → C₅H₇O₂* + ½ H₂)", "molecules_in_the_cell": 4, "molecules_per_nm2": 2.7, "height_Å": 4.5, "bonds_to_the_face": {"O–Cu": {"for_each_molecule": 3.8, "mean_Å": 2.13}}, "share_of_the_face_hidden_from_above": 0.86, "widest_opening_from_above_Å": 1.4, "widest_opening_with_one_missing_Å": 4.9, "energy_of_adding_the_first_eV": {"r²SCAN+rVV10": -0.77, "rev-vdW-DF2": -0.24, "optB88-vdW": -0.4, "spread": "0.53 eV (69%)"}, "loss_by_H₂O": {"equation": "C₅H₇O₂* + H₂O → Hacac + OH*", "doubts": ["An estimate of a top's vibrations is raised by 0.13 eV at 500 K, which is the median excess of the calculated ones in like losses.", "Some of these results are doubtful; see the notes after them."], "top_eV": {"r²SCAN+rVV10": -0.08, "rev-vdW-DF2": -0.04, "optB88-vdW": -0.05, "spread": "0.04 eV"}, "reaction_energy_with_the_by_product_in_the_gas_eV": {"r²SCAN+rVV10": 0.63, "rev-vdW-DF2": 0.44, "optB88-vdW": 0.67, "spread": "0.23 eV (37%)"}, "vibrations": "calculated and estimated", "log10_rate_per_molecule_per_second": {"r²SCAN+rVV10": [-0.1, 1.2, 2.0], "rev-vdW-DF2": [1.9, 2.6], "optB88-vdW": [-0.7, 0.8, 1.7]}, "notes_on_the_results": {"doubts": ["A constrained structure stands in for its transition state, so its rate is rough.", "This is of H₂O's binding. The face has rearranged under the bound molecule, in that 2 of its Cu–O bonds parted. The binding includes that, and no barrier to it was searched for."]}}}, "SiO₂": {"doubts": ["Some of these results are doubtful; see the notes after them."], "molecules_in_the_cell": 1, "molecules_per_nm2": 0.7, "height_Å": 4.3, "bonds_to_the_face": {"O–Si": {"for_each_molecule": 2.0, "mean_Å": 1.82}}, "hydrogen_bonds": {"the face's O–H to its O": {"for_each_molecule": 1.0, "mean_Å": 1.97}}, "share_of_the_face_hidden_from_above": 0.24, "widest_opening_from_above_Å": 8.0, "face's_protons_left_in_the_cell": {"O–H": 7}, "energy_of_adding_the_first_eV": {"r²SCAN+rVV10": -1.19, "rev-vdW-DF2": -1.0, "optB88-vdW": -1.19, "HSE06-D3(BJ)": -1.16, "ωB97M-V": -1.25, "spread": "0.25 eV (21%)"}, "notes_on_the_results": {"doubts": ["By r²SCAN+rVV10 this form wouldn't be taken up in 100 s at 100 Pa and then stay for a second, between 100 and 300 °C, so the layer may not form.", "The layer that we call full hides 24% of the face, not counting the face's own groups, and has an opening 8.0 Å wide. One more molecule can be added, and only our criterion on its energy stops the layer there."]}}}, "precursor_on_a_full_layer": {"Cu(111)": {"cell": "1.48 nm², with 164 atoms in the slab and its layer, 2×2 k-points and a cutoff of 540 eV", "doubts": ["Some of these results are doubtful; see the notes after them."], "not_searched": ["The clean face's reaction HfCp₂Cl₂ → C₁₀H₉Cl₂Hf* + H*, by C–H scission wasn't searched here.", "The products of scission of its Hf–Cl bond didn't keep their bonds as DFT relaxed them.", "The products of scission of its Hf–C₅H₅ bond didn't keep their bonds as DFT relaxed them."], "whole_molecule": {"held_by": "no bond or hydrogen bond, going by distances", "shortest_distances_Å": {"its C to the face's Cu": 3.04}, "height_of_its_Hf_above_the_undisturbed_layer's_highest_heavy_atom_Å": 1.6, "bader_charge_of_the_bound_molecule_e": -0.04, "binding_energy_eV": {"r²SCAN+rVV10": -0.84, "rev-vdW-DF2": -0.67, "optB88-vdW": -1.03, "spread": "0.36 eV (43%)"}, "vibrations": "estimated", "desorption": {"log10_prefactor_per_second_at_250_C": 17.6, "log10_rate_constant_per_second": {"r²SCAN+rVV10": [9.0, 10.7, 11.8], "rev-vdW-DF2": [11.0, 12.3, "at once"], "optB88-vdW": [6.7, 8.8, 10.2], "spread": [4.3, 3.5, null]}}}, "fastest_reaction_by_r²SCAN+rVV10_at_250_C": {"equation": "[C₅H₇O₂]* + HfCp₂Cl₂ → Cl* + [C₅H₇O₂]Hf(C₅H₅)₂Cl*, where the inhibitor's group is in square brackets", "doubts": ["Some of these results are doubtful; see the notes after them."], "sort": "an attack at the O that anchors the inhibitor, with a ligand going to the face's Cu", "lengths_at_its_top_Å": {"Hf–Cl, parting": 2.44, "Hf–O, forming": 2.89}, "barrier_eV": {"r²SCAN+rVV10": 0.83, "rev-vdW-DF2": 0.88, "optB88-vdW": 0.91, "spread": "0.08 eV (10%)"}, "top_eV": {"r²SCAN+rVV10": -0.01, "rev-vdW-DF2": 0.21, "optB88-vdW": -0.12, "spread": "0.33 eV"}, "reaction_energy_eV": {"r²SCAN+rVV10": -1.41, "rev-vdW-DF2": -1.36, "optB88-vdW": -1.64, "spread": "0.28 eV (20%)"}, "vibrations": "estimated", "log10_prefactor_per_second_at_250_C": 11.8, "notes_on_the_results": {"doubts": ["Its saddle wasn't followed down to the reactants and the products.", "Its product is a neutral HfC₁₅H₁₇O₂Cl with no bond to the face or the layer, which could desorb. That wasn't calculated, so its rate isn't that of anything's staying, and leaves out any escape before that product falls back."]}}, "log10_rate_of_the_fastest_reaction_per_site_per_second": {"rev-vdW-DF2": [-5.0, -4.5, -4.5], "optB88-vdW": [-1.0, -1.2, -2.2]}, "notes_on_the_results": {"doubts": ["The search moved inhibitors by up to 4.1 Å across the face, and the energies include that. No barrier to those moves was calculated, so the layer may block more than this shows."]}}, "SiO₂": "It wasn't calculated, since this layer isn't shown to stay at any of these temperatures, by any of the methods."}, "precursor_on_a_layer_with_one_molecule_missing": {"SiO₂": "It wasn't calculated, since this layer isn't shown to stay at any of these temperatures, by any of the methods."}, "comparison": {"about": "These are calculated steps on ideal slabs, and no forecast of whether or where a film grows, even where the methods agree. A rule that we built on such steps called 22 of 50 published cases of selective deposition rightly (44%), where always saying “no selectivity” gets 25. What follows comes from the same states as the rates above. The precursor's uptake is how often an empty site gains it for at least a second. Where the bound molecule stays that long, every collision is assumed to count, less any that a calculated saddle before that state turns back. Otherwise it's the collisions times the chance of its likeliest reaction that leaves its central atom there. It has a range where a product can fall back or carry that atom off, or where the whole molecule, if it ignored its neighbours, would fill most sites but leaves within a second, as the further step that uses that state up takes a second or no time. Where r²SCAN+rVV10 has a by-product leave within that second, its calculated exit is the further step, and gives no range. By our own criterion the inhibitor stays where a lone molecule takes the layer's form within 100 s at 100 Pa, and then can't return to the gas within a second. A form that loses an H to a metal, or an acidic one to a bare metallic nitride's N or a metal's adsorbed O (whose hop to the metal is assumed), stays instead unless it's over 0.2 eV uphill in free energy, with that H adsorbed or gone as H₂ at 0.1 Pa, and always where we lack the H's energy. The layer is then taken to be complete, unless heat removes one of its molecules, or takes one over the top of a scission on a metal (other than a β hydrogen's), within a second, which may only thin it, and the precursor then has no rate. Nor has it where a form that wouldn't last crosses such a top, or loses one of two fragments other than H, sooner than it returns to the gas. Otherwise, where no form stays the surface is taken to be clean, though a few molecules may still break there, and where only another form does, whose layer wasn't calculated, the precursor has no rate. A layer is full by our own cut-off on what a further molecule gains, and a missing molecule's site is as it was before the inhibitor came. Further bonds, cross-links and reactions of a molecule's leftover ligands are left out, and only a few sorts of loss were searched. A form that has given off a by-product is assumed not to return, though on a hydroxylated oxide it might, by taking a neighbouring OH's proton.", "the_inhibitor's_fate": {"Cu(111)": {"note": "These leave out its decomposition, which has no calculated rate.", "r²SCAN+rVV10": ["stays unless it decomposes", "stays unless it decomposes", "stays unless it decomposes"], "rev-vdW-DF2": ["doesn't stay", "doesn't stay", "doesn't stay"], "optB88-vdW": ["reacts too slowly to stay", "stays only if its by-product can't return", "doesn't stay"]}, "SiO₂": {"r²SCAN+rVV10": ["reacts too slowly to stay", "doesn't stay", "doesn't stay"], "rev-vdW-DF2": ["reacts too slowly to stay", "doesn't stay", "doesn't stay"], "optB88-vdW": ["reacts too slowly to stay", "doesn't stay", "doesn't stay"], "HSE06-D3(BJ)": ["reacts too slowly to stay", "doesn't stay", "doesn't stay"], "ωB97M-V": ["reacts too slowly to stay", "reacts too slowly to stay", "doesn't stay"]}}, "log10_of_the_precursor's_uptake_on_Cu(111)_over_that_on_SiO₂": {"without the inhibitor": {"r²SCAN+rVV10": ["-3.1 to 2.0", "-2.4 to 3.0", "-1.7 to 3.4"], "rev-vdW-DF2": ["-6.3 to 0.6", "-6.2 to 0.8", "-4.9 to 1.0"], "optB88-vdW": ["-9.2 to -0.9", "-8.5 to -0.4", "-7.0 to 0.0"], "spread": [6.1, 6.1, 5.3]}}, "at_250_C": {"the inhibitor": "By r²SCAN+rVV10, on Cu(111) the inhibitor stays unless it decomposes, and on SiO₂ it doesn't stay. On Cu(111) the layer's form lasts only if the H that it loses is carried off. On Cu(111) H₂O removes a better-held molecule of the layer in very roughly 10^-1 s (C₅H₇O₂* + H₂O → Hacac + OH*, +0.6 eV). What that leaves can differ from the calculated gap. On Cu(111) no rate is given for the layer's loss by heat. On SiO₂ the inhibitor would react in about 10^3.6 s, so a longer dose or a slightly lower barrier would leave some of it. By rev-vdW-DF2, on Cu(111) it doesn't stay.", "without the inhibitor": "By r²SCAN+rVV10, on Cu(111) the precursor is taken up by reacting (HfCp₂Cl₂ → C₁₀H₉Cl₂Hf* + H*, by C–H scission), at about 10^-1 s⁻¹, or at about 10^4 s⁻¹ if the product of another path (HfCp₂Cl₂ → Hf(C₅H₅)₂Cl* + Cl*), which can fall back, is used up at once. On Cu(111) that holds only if the H that it loses doesn't return, which is unlikely unless it reacts further, as the step is uphill in free energy even with that H gone as H₂. On SiO₂ the precursor is taken up by reacting (O–H* + HfCp₂Cl₂ → O–Hf(C₅H₅)₂Cl* + HCl), at about 10^1 s⁻¹. On SiO₂ that reaction may have an easier way than the one that is given, so the rate may be too low. Its calculated uptake is left undecided between the two by all 3 methods."}}, "run_times": {"about": "Measured hours of all the calculations that this pair draws on, most of which other records share. A card is a GPU.", "programs": ["dft", "dft", "PET-MAD-S 1.6.0", "dft-python", "simple-dftd3 1.7"], "r²SCAN+rVV10": {"core_hours": 1796.61, "card_hours": 0.24}, "rev-vdW-DF2": {"core_hours": 153.82}, "optB88-vdW": {"core_hours": 132.54}, "HSE06-D3(BJ)": {"core_hours": 0.24, "card_hours": 0.1}, "ωB97M-V": {"core_hours": 0.69, "card_hours": 0.23}, "searches, and other runs": {"core_hours": 641.88, "card_hours": 0.28}}}